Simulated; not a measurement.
{"formula": "LiCl", "space_group": "Fm-3m", "property": "an insulator's band gap by Slater's half-occupation idea, a semilocal stand-in for GW", "method": {"name": "the DFT-1/2 method, starting from the crystal as relaxed in r²SCAN", "program": "VASP 6.6.1; Quantum ESPRESSO 7.5 for the free atoms' tabulated potentials", "run_in": "PBEsol-1/2", "in_general": "Ferreira, Marques and Teles's method (2008) adds to PBEsol the change in an atom's potential on losing half an electron, cut off to give the widest gap. It is self-consistent, without spin–orbit coupling. Against Tran and Blaha's measured gaps (2017), ours average 0.3 eV too wide for 32 semiconductors (at worst 1.0), and too narrow for five wide-gap oxides (0.5), seven wide-gap halides (1.0), and copper(I) oxide and halides (0.9). Quantum ESPRESSO's atomic code gives that change in the potential, and VASP the levels. Our own scripts trim the change, add it to the PAW data, choose the shells and radii, and find the band edges.", "caveats": ["Its base functional and its rule for d shells were kept here partly because the alternatives overshot measured gaps further, and this crystal may have been among those compared."]}, "values": {"band_gap_in_PBEsol-1/2_in_eV": 8.65, "excess_of_the_least_direct_gap_over_the_band_gap_in_PBEsol-1/2_in_eV": 0}, "structure": {"cell": {"a": 5.113}, "sites": [["Li", "4a", 0, 0, 0], ["Cl", "4b", 0.5, 0.5, 0.5]], "relaxed_in": "r²SCAN", "starting_structure": "a measured one from the Crystallography Open Database"}, "notes_on_the_results": {"notes": ["Band gap in PBEsol-1/2, by VASP, on the structure that r²SCAN gave: 8.65 eV, direct, at Γ.", "In plain PBEsol, the valence top's projection on the atoms' orbitals is 99% Cl p. Half an electron was taken from Cl 3p.", "The radius was scanned on a coarser k-mesh, where plain PBEsol gives a gap of 6.18 eV. With Cl 3p's potential cut off at 1.47, 1.72 and 2.02 Å, the gap is 8.32, 8.65 and 8.33 eV, so 1.73 Å was taken, at the peak of a curve through those.", "With the correction, the projection is 100% Cl p at the valence top, and 77% Cl s and 23% Li s at the conduction bottom. Only 28% of the bottom projects on the atoms' orbitals, so much of it lies outside their spheres, which those shares don't show.", "Band gap in r²SCAN itself, by our DFT code in the ground state: 7.29 eV, direct, at Γ."]}, "run_times": {"this_calculation": ["VASP, PBEsol-1/2 ground state and band-edge search, with the coarser runs that choose the correction (2 atoms, 7×7×7 k-mesh): 21 s on 16 vCPUs (AMD EPYC)."]}}